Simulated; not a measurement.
{"formula": "NiGe", "space_group": "Pnma", "property": "dilute substitutional solute", "of": {"solute": "Pt"}, "method": {"name": "r²SCAN supercell, relaxed in a fixed cell and corrected for its strain", "program": "dft", "known_error": "In pure non-magnetic metals, plain r²SCAN missed 22 measured heats of solution by 0.13 eV on average and up to 0.5, 32 changes of volume by 0.6 Å³ and up to 3.8, with transition metals' the worst, and 18 bindings with a vacancy by 0.07 eV and up to 0.2, and all three heats at saturation were 0.3 to 0.7 eV too high; no compound was checked."}, "notes": ["One atom of Pt took the place of one of Ni or Ge in a supercell of 64 atoms that repeats every 10.5 Å, and the atoms were relaxed in the fixed cell. Each of two unlike sites was calculated.", "No site between the atoms was calculated. Each relaxation kept its starting symmetry, so a lower form with less would have been missed. Zero-point motion and the entropy of vibrations are left out."], "values": {"replaces": "Ni", "heat_of_solution_from_its_element_eV": -0.86, "chemical_potential_of_the_replaced_atom_for_that_heat_from_its_element_eV": -0.53, "heat_of_solution_at_saturation_eV": 0.12, "change_of_volume_Å3_per_solute_atom": 6.5}, "structure": {"cell": {"a": 5.317, "b": 3.443, "c": 5.807}, "sites": [["Ni", "4c", 0.0049, 0.25, 0.1924], ["Ge", "4c", 0.1906, 0.25, 0.5857]], "relaxed_in": "r²SCAN", "starting_structure": "a measured one from the Crystallography Open Database"}, "ground_state": {"method": "r²SCAN", "program": "dft", "energy_above_hull_meV_per_atom": 0, "magnetic_order": "none"}, "notes_on_the_results": {"notes": ["Its heat of solution on Ni is −0.86 eV, counted from fcc Pt (space group Fm-3m), so dissolving it gives off heat. That is for the growth of the host that favours the solute most, with a chemical potential, counted from the element at 0 K, of −0.53 eV for Ni, in equilibrium with elemental Ge. It would be 0.83 eV on Ge, in the growth that favours each. At saturation the heat on Ni is 0.12 eV, with chemical potentials, counted from the elements at 0 K, of −0.90 eV for Pt and −0.45 eV for Ni, in equilibrium with solid NiPtGe₂ from OQMD. The higher that is, the less dissolves.", "Relaxing moves the nearest atoms: 6 Ge by 0.09 Å outwards on average; 2 Ni by 0.02 Å outwards on average. By the cell's stress and the host's bulk modulus, each atom of Pt would swell the crystal by 6.5 Å³, or 49% of a mean atom's volume. For the fixed cell's strain, 0.02 eV has been taken off its energy there. The Pt has next to no moment."]}, "run_times": {"this_property": ["Choice of a supercell: 3 s on 16 vCPUs (Intel Xeon).", "r²SCAN single point, 7 runs: from 8 s (8 atoms, 1,536 k-points) to 4.0 min (64 atoms, 192 k-points) on 16 vCPUs (AMD EPYC), summing to 12 min.", "r²SCAN relaxation in a fixed cell, 4 runs (64 atoms, 3×3×3 k-mesh): from 88 s (4 steps) to 1.8 min (6 steps) on 16 vCPUs, summing to 6.4 min.", "Together these used 4.9 vCPU-hours.", "Its runs, timed or not, include those on the perfect crystal, but not any shared ones behind its elements' energies and its competing phases."]}}